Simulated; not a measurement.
{"formula": "Zn3As2O6", "space_group": "Pbam", "property": "refractive index and optical absorption", "method": {"name": "r²SCAN by independent particles, moved to HSE06's gap, without excitons, local fields, phonons or spin–orbit coupling", "program": "dft", "known_error": "In our tests on 54 crystals with direct gaps over 1.2 eV, it missed the refractive index measured below the gap by 3% on average, while Abbe numbers were about a quarter too high, and absorption near the edge was often only half the measured."}, "notes": ["The remaining notes are on the crystal's structure and ground state.", "The gap in r²SCAN is typically 20 to 30% too narrow, by our tests."], "structure": {"cell": {"a": 6.139, "b": 14.375, "c": 7.818}, "sites": [["Zn", "4e", 0, 0, 0.1852], ["Zn", "8i", 0.067, 0.2217, 0.2844], ["As", "4g", 0.0885, 0.6254, 0], ["As", "4h", 0.2268, 0.4017, 0.5], ["O", "4g", 0.1657, 0.0614, 0], ["O", "4h", 0.164, 0.2812, 0.5], ["O", "8i", 0.0863, 0.8957, 0.3261], ["O", "8i", 0.1524, 0.6998, 0.1748]], "relaxed_in": "r²SCAN", "starting_structure": "a measured one from the Crystallography Open Database"}, "values": {"refractive_index_at_long_wavelengths": 1.79, "electronic_permittivity": 3.2, "refractive_index_at_589_nm": 1.82, "refractive_index_at_589_nm_by_polarisation": {"along a": 1.8, "along b": 1.82, "along c": 1.85}, "birefringence_at_long_wavelengths": 0.051, "birefringence_at_589_nm": 0.055, "abbe_number": 31, "onset_of_direct_absorption_at_1_per_μm_eV": 5.03, "onset_above_band_gap_eV": 0.22, "onset_of_direct_absorption_at_10_per_μm_eV": 5.18, "direct_absorption_at_589_nm_per_μm": 0, "efficiency_of_an_ideal_solar_cell_0.5_μm_thick_by_direct_absorption_percent": 0.0}, "measured": ["Measured: refractive index 1.74 (reinerite, at 589 nm, least principal value).", "Measured: refractive index 1.79 (reinerite, at 589 nm, middle principal value).", "Measured: refractive index 1.82 (reinerite, at 589 nm, greatest principal value)."], "ground_state": {"method": "r²SCAN", "program": "dft", "energy_above_hull_meV_per_atom": 0, "magnetic_order": "none"}, "notes_on_the_results": {"notes": ["Every transition is moved up by 0.92 eV, which makes the least direct gap 4.81 eV, as in HSE06. That is also its band gap.", "The transition across r²SCAN's least direct gap, at Γ, is forbidden or nearly so: its Kane energy 2|p|²/m is under 0.01 eV. The first transition at that point whose mean Kane energy is 1 eV or more lies 0.39 eV higher.", "Some polarisation reaches 1 per μm at 4.98 eV, and at 5.08 eV all of them do, a spread of 0.10 eV. By axis, it is first reached at 5.05 eV along a, 5.08 eV along b and 4.98 eV along c.", "Up to 12 eV, the mean ε₂, smoothed, has peaks of 3.4 at 6.2 eV and 2.7 at 9.1 eV.", "The onsets share the error of HSE06's gap. In our tests on crystals other than halides to which it gave 4 to 6 eV, HSE06 missed 14 measured band gaps by 0.4 eV on average, nearly always too narrow, and 28 edges of absorption by as much, either way."]}, "run_times": {"this_property": ["HSE06 single point with band energies (44 atoms, 8 k-points, bands at 5 k-points): 93 s on 16 vCPUs (AMD EPYC).", "r²SCAN single point with independent-particle optics, 2 runs (44 atoms, 24 k-points): 30 s (1 k-point for the optics, 79 empty bands) and 12 min (142 empty bands) on 16 vCPUs (AMD EPYC).", "Together these used 3.9 vCPU-hours."]}}